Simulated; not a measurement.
{"formula": "ZrRh4Sn6", "space_group": "I-42m", "property": "optical response and colour of a metal", "method": {"name": "r²SCAN", "program": "dft", "known_error": "In our tests on 21 metals, its reflectance near 633 nm missed the measured one by 4 percentage points in the median, but by 19 to 28 in copper, TiN and AuAl₂, and in an earlier test by 38 in VN."}, "notes": ["The spectrum is that of independent particles, without local fields or spin–orbit coupling. The free electrons' damping isn't calculated, but taken as 0.1 eV. The transitions between bands are smeared by 0.1 eV, and their lifetimes, which would smooth peaks and dips, are left out.", "A reflectance is a flat surface's at normal incidence, and the colour is that of its mirror reflection in daylight. They and ε are means over polarisations. The film is free-standing and has that mean ε, and the sunlight is AM1.5G. The sphere is far smaller than the wavelength, and a value for a range is a mean over photon energy. The dip is the lowest clear local minimum from 390 to 750 nm, and its place is only rough.", "The lowest plasmon is taken as the first energy at which ε₁ rises through zero with an ε₂ under 2, or under 5 if that zero is sharp. The strongest peak of energy loss can lie far higher. Over 8 eV ε₁ often grazes zero, so the plasmon can be many eV wide, and another zero could have counted. Its energy hasn't been tested against measurement."], "structure": {"cell": {"a": 6.886, "c": 9.62}, "sites": [["Zr", "2a", 0, 0, 0], ["Rh", "8i", 0.1917, 0.1917, 0.4286], ["Sn", "4c", 0, 0.5, 0], ["Sn", "8i", 0.1545, 0.1545, 0.7109]], "relaxed_in": "r²SCAN", "starting_structure": "a calculated one from the Alexandria database"}, "values": {"unscreened_plasma_energy_of_free_electrons_eV": 2.73, "least_unscreened_plasma_energy_over_polarisations_eV": 2.43, "polarisation_of_plasmon_and_onset": "along c", "lowest_plasmon_eV": 14.56, "interband_onset_eV": null, "reflectance_percent": {"450 nm": 50, "550 nm": 50, "633 nm": 45, "650 nm": 45}, "permittivity_at_633_nm": {"ε1": 13, "ε2": 17}, "dip_in_reflectance": {"wavelength_nm": 660, "reflectance_percent": 44}, "interband_ε2": {"0.5 eV": 48, "0.75 eV": 29, "1 eV": 19, "1.25 eV": 16, "1.5 eV": 15, "2 eV": 18, "3 eV": 17, "5 eV": 10}, "colour_CIELAB": {"L*": 76, "a*": -2, "b*": -1, "C*": 2}, "sunlight_absorbed_by_an_opaque_piece_percent": 50, "daylight_through_a_10_nm_film_percent": 22, "width_of_hyperbolic_range_eV": 0.0, "absorption_of_a_small_sphere_in_water_um2_per_um3": {"400 to 700 nm": 11, "700 to 1350 nm": 5.7}, "mean_interband_ε2_from_800_to_2500_nm": 24}, "ground_state": {"method": "r²SCAN", "program": "dft", "energy_above_hull_meV_per_atom": 93, "magnetic_order": "none"}, "notes_on_the_results": {"notes": ["The free electrons' plasma energy is 2.73 eV (2.4 across c and 3.2 along c). The plasmon is given for light polarised along c, where the crystal conducts best. That polarisation's ε₁ first rises through zero at 1.31 eV, but with an ε₂ of 17 that is too damped to count as a plasmon. The lowest zero that is sharp, or has little loss, is the plasmon at 14.56 eV.", "Up to 8 eV, the mean ε₂ of the transitions between bands has a local peak of 20 at 2.4 eV. For light polarised along c, the ε₂ of the transitions between bands is already over 1 at 0.3 eV, the lowest energy that is looked at, so no onset is given. A clear window, in which it stays under 1 just above the plasmon, is looked for only where the plasmon lies under 5 eV.", "At 633 nm, by axis, ε is 15 + 21i across c and 9.5 + 10i along c. Depending on the polarisation, it reflects 50% across c and 37% along c, a contrast of 12 points by the unrounded values.", "The absorption of a small sphere of it in water has no strong, clear peak between 0.5 and 5 eV, but rises to 51 μm² per μm³ by 5 eV. The sphere's plasmon needs ε₁ near −3.5 and a small ε₂.", "From 2.96 eV to 3.48 eV, ε₁ is negative for one polarisation and positive for another, and that is the widest of several such stretches. But to count as hyperbolic it has to be larger in size than ε₂ in both, and no such range is 0.05 eV wide. Within that stretch it comes nearest at 3.04 eV, where ε is 2.1 + 15i across c and −0.86 + 18i along c."]}, "run_times": {"this_property": ["r²SCAN single point with independent-particle optics (11 atoms, 7×7×7 k-mesh, 174 bands, k·p interpolation between the k-points): 2.4 min on 4 vCPUs (Intel Xeon)."]}}